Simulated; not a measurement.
{"formula": "Hf2SnC", "space_group": "R-3m", "property": "electric field gradients and quadrupole couplings", "method": {"name": "r²SCAN", "program": "dft", "known_error": "In our tests on 74 crystals, 83 quadrupole couplings of various elements lay typically 10% from the measured ones, and within 25% four times in five, though small ones can be far off."}, "notes": ["The gradients are for atoms at rest. Vzz is the tensor's principal value of largest size. A coupling is the size of eQVzz/h, for the isotope's tabulated quadrupole moment Q (Stone, IAEA, INDC(NDS)-0833, 2021).", "Spin–orbit coupling is left out, which can move the gradients at and beside Hf and Sn. In our tests it moved some heavy elements' by next to nothing, and Bi's in Bi₂Se₃ by over half."], "caution": "Some of these results are doubtful; see the notes after them.", "values": {"sites": {"Hf": {"Vzz_1e21_V_per_m2": 7.3, "asymmetry": 0.0, "Vzz_axis": "along c", "isotope": "177Hf", "quadrupole_coupling_size_MHz": 595, "highest_NQR_line_MHz": 127}, "Sn": {"Vzz_1e21_V_per_m2": -29.7, "asymmetry": 0.0}, "C": {"Vzz_1e21_V_per_m2": 0.14, "asymmetry": 0.0}}}, "structure": {"cell": {"a": 3.35, "c": 21.649}, "sites": [["Hf", "6c", 0, 0, 0.222], ["Sn", "3a", 0, 0, 0], ["C", "3b", 0, 0, 0.5]], "relaxed_in": "r²SCAN", "starting_structure": "a calculated one from the Alexandria database"}, "ground_state": {"method": "r²SCAN", "program": "dft", "energy_above_hull_meV_per_atom": 65, "magnetic_order": "none"}, "notes_on_the_results": {"notes": ["At Sn and C, a coarser mesh of k-points may change the gradient by up to a quarter, or by 0.04 × 10²¹ V/m² where it is small.", "The remaining notes are on the crystal's structure and ground state.", "The crystal lies 65 meV per atom above another structure of this formula, one from the Materials Project in space group P6_3/mmc."]}, "run_times": {"this_property": ["r²SCAN single point with electric field gradients (4 atoms, 17,150 k-points): 30 s on 16 vCPUs (Intel Xeon).", "r²SCAN single point with electric field gradients (4 atoms, 6,250 k-points): 64 s on 4 vCPUs (Intel Xeon).", "Together these used 12 vCPU-minutes."]}}